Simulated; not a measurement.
{"formula": "Na3RuBr7", "space_group": "Cm", "property": "magnetic ground state among collinear orders", "method": {"name": "r²SCAN+rVV10", "program": "dft", "known_error": "On insulators without a U in our tests, it told rightly whether a magnet has a net moment or is an antiferromagnet in 124 of 135, missed measured ordered moments by 0.4 μB on average, and gave an order to 9 of 22 that really have none. Its competing phases and elements may have used any of our builds. Put on one zero, their energies agreed within 0.13 meV per atom in nine of ten, but about one magnetic run in fifty ended in another state."}, "notes": ["The moments are spins alone, and a site's is that within a sphere whose radius is about 0.4 of its atom's shortest bond. That holds only a third to three quarters of a 4d or 5d ion's spin.", "A label such as Br4 counts that element's sites, in the structure's order.", "Without a U, the gap in r²SCAN+rVV10 of a compound with moments on an open d shell can be several times too narrow."], "caution": "Some of these results are doubtful; see the notes after them.", "values": {"magnetic_order": "antiferromagnetic", "kind_of_order_is_decided_in_this_method": false, "net_moment_μB_per_formula_unit": 0.0, "site_moments_μB": {"Ru": [1.41, -1.41], "Br4": [0.04, -0.04], "Br5": [0.06, -0.06]}, "list_of_orders": [{"order": "the ground state's order (spins opposed in all of the Ru–Ru pairs at 7.05 Å and none at 7.15 Å)", "energy_meV_per_magnetic_atom": -0.6}, {"order": "spins opposed in all of the Ru–Ru pairs at 7.05 Å and half at 7.15 Å", "energy_meV_per_magnetic_atom": -0.4}, {"order": "spins opposed in all of the Ru–Ru pairs at 7.05 Å and all at 7.15 Å", "energy_meV_per_magnetic_atom": -0.3}, {"order": "parallel spins", "energy_meV_per_magnetic_atom": 0}]}, "structure": {"cell": {"a": 11.297, "b": 8.773, "c": 7.05, "beta": 94.24}, "sites": [["Na", "2a", 0, 0, 0], ["Na", "4b", 0.1708, 0.2741, 0.4686], ["Ru", "2a", 0.6631, 0, 0.969], ["Br", "2a", 0.0635, 0, 0.3889], ["Br", "2a", 0.5308, 0, 0.2392], ["Br", "2a", 0.8004, 0, 0.6973], ["Br", "4b", 0.035, 0.302, 0.801], ["Br", "4b", 0.2894, 0.2971, 0.1206]], "relaxed_in": "r²SCAN+rVV10", "starting_structure": "a calculated one from the Alexandria database"}, "ground_state": {"method": "r²SCAN+rVV10", "program": "dft", "energy_above_hull_meV_per_atom": 76}, "notes_on_the_results": {"notes": ["By their coarse meshes of k-points, the list's energies can be several meV off.", "The magnetic order is undecided, since the lowest states are too close to rank with confidence. One of them has a net moment of 2.0 μB per formula unit, and the values are for another. Spins are opposed in all of the Ru–Ru pairs at 7.05 Å and in none at 7.15 Å. The spins form alternating (001) layers, 7.0 Å apart. With its spins parallel, the net moment is 2.00 μB per formula unit, which counts the spin outside the spheres too. The spins lie 7.0 Å or more apart and hardly couple, so they would be paramagnetic at all but the lowest temperatures.", "This is the lowest state found from seven collinear starts. The list's distances and energies, per Ru, are from rougher runs with fewer k-points, on the structure relaxed from parallel spins. With the full k-points, and relaxed only where that promised a gain, this state lies 0.5 meV per Ru below parallel spins. Relaxing this order promised next to no gain, so its structure is the one to which the parallel start relaxed. The gap depends on the order: in r²SCAN+rVV10 and on the same k-points, another state, with a net moment of 2.0 μB per formula unit, has a gap that is 0.12 eV narrower. In the rougher runs, an opposed order at −0.3 meV per Ru has a gap in r²SCAN+rVV10 that is 0.29 eV wider than parallel spins'. The list leaves out further states, from +0.2 up.", "The ground state leaves out spin–orbit coupling, which is strong on Ru, and can change or remove the moments, and with them the order and any gap."]}}